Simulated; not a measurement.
{"step": "Si• + H₂ → Si–H + H", "site": "a dangling bond on Si, backed by three Si (a model of the Pb1 centre)", "place": "0.6 Å into the Si from interface 2, Si(001) under SiO₂", "stack": "SiO₂ on Si(001)", "series": ["the step X• + H₂ → X–H + H (X is the site's own atom), at the dangling bonds in a stack of SiO₂ on Si(001)"], "model": "The clean cell has 258 atoms and is 12.2 × 12.2 Å in the plane. It repeats 18 Å of Si and 12 Å of amorphous SiO₂, with no vacuum. In the plane the Si has r²SCAN's lattice constant (a = 5.444 Å). The film is one small, fully bonded network of about 2.3 g/cm³, which stands in for the glass. The channel's atoms with one, two and three bonds to O number 2, 6 and 2 at interface 1, and 4, 5 and 2 at interface 2. The cell is one of 48 networks that were annealed by switching bonds under a model of springs, with six H atoms on chosen sorts of site. The learned potential PET-MAD relaxed the lowest, and r²SCAN chose among eight for a low energy, a clean gap, a small field in the channel and a usual density. The cell was aged until 47 anneals and pushes with PET-MAD proposed nothing that r²SCAN put 0.01 eV lower. r²SCAN then relaxed its atoms and its period. A real interface has many local structures, and this is only one.", "method": "Plane-wave PAW DFT in our DFT code, with waves that fade out about a cutoff of 510 eV and end at 561, the one k-point (¼, ¼, ¼) and 0.01 eV of Gaussian smearing. A model of springs sketched routes for this step, with its possible partners and the sides from which they meet. A learned potential followed those, and proposed 2 routes. The meta-GGA r²SCAN took a single point at each one's top, and relaxed the ends of each, with all atoms free in a fixed lattice. It ran a climbing-image nudged elastic band of five inner images on 2 of them, and the one with about the lowest top is given, with a preference for the named bonds and for low ends. The screened hybrid HSE06 then relaxed that route's ends and band again. The values in the double range-separated hybrid HISS and the long-range corrected hybrid LC-ωPBE are single points on HSE06's structures. The values in r²SCAN+rVV10 and the GGA RPBE are single points on r²SCAN's structures. The periodic images of each stage's fitted dipole are removed by this study's own model of layered dielectrics. Every functional's start, top and end were solved with a search for lower electronic states. This is one step at one site of one model, and another mechanism can be lower. The energies have no vibrations, tunnelling or temperature.", "known_errors": "Against 10 measured activation energies of H₂'s reaction with dangling bonds and of the H's loss, with zero-point terms, HSE06 was 0.35 eV off on average (16% of their size). That missed our marks, but beat predicting no change between like cases. The others' mean misses were: HISS 0.36 eV (17%), r²SCAN 0.39 eV (18%). At the Si and Ge of a channel, its barriers counted from H₂ in the gas were on average 0.33 eV too low (21%), and its energies to free an H atom 0.48 eV too high (18%). Some of the measured barriers count from H₂ dissolved in the oxide, which could move that first error by 0.1 eV (6%) either way. Those are all in Si, SiGe, SiC or SiO₂, and no other material's, passivant's or step's energy was checked. In 162 cases drawn at random, a wider search from another seed found a top over 0.1 eV lower in r²SCAN for 11, by up to 1.05 eV (65% of its barrier). In 124 cases, VASP's r²SCAN barrier on the same structures differed by 0.01 eV on average (0.9%). A site alone was relaxed once from the clean stack's structure, with no search for lower forms. ", "notes": ["In r²SCAN the end lies under 0.03 eV below the top, and so is hardly a minimum.", "In r²SCAN another route's end, with the products placed otherwise, lies 0.63 eV under this one's, so the barrier from there is that much higher."], "conventions": "The reaction energy is the end's less the start's. Each is this route's own local minimum, with the reactants or the products side by side, and their lowest form can lie well under it. Atoms keep their numbers in the clean stack, but for added ones and the site's own H, which follow those, and z runs across the layers. Each near atom is given in one periodic image, so a bond may cross the cell's edge. An IAO charge is an atom's charge in our DFT code's intrinsic atomic orbitals.", "bonds_in_HSE06": {"broken": ["H259–H260"], "formed": ["Si7–H259"]}, "barrier_eV": {"HSE06": 1.04, "HISS": 1.02, "LC-ωPBE": 0.99, "r²SCAN": 1.03, "r²SCAN+rVV10": 1.02, "RPBE": 1.13}, "reverse_barrier_eV": {"HSE06": 0.04, "HISS": 0.07, "LC-ωPBE": 0.1, "r²SCAN": 0.01, "r²SCAN+rVV10": 0.01, "RPBE": 0.02}, "reaction_energy_eV": {"HSE06": 1.0, "HISS": 0.95, "LC-ωPBE": 0.89, "r²SCAN": 1.02, "r²SCAN+rVV10": 1.01, "RPBE": 1.12}, "eV over the neutral dangling bond alone and H₂ in the gas": {"start": {"HSE06": 0.16, "HISS": 0.12, "LC-ωPBE": 0.15, "r²SCAN": 0.09, "r²SCAN+rVV10": 0.0, "RPBE": 0.38}, "top": {"HSE06": 1.19, "HISS": 1.14, "LC-ωPBE": 1.14, "r²SCAN": 1.12, "r²SCAN+rVV10": 1.02, "RPBE": 1.52}, "end": {"HSE06": 1.15, "HISS": 1.07, "LC-ωPBE": 1.04, "r²SCAN": 1.12, "r²SCAN+rVV10": 1.01, "RPBE": 1.5}}, "eV over the neutral passivated site alone and a free H atom": {"start": {"HSE06": -0.89, "HISS": -0.86, "LC-ωPBE": -0.78, "r²SCAN": -1.08, "r²SCAN+rVV10": -1.14, "RPBE": -0.88}, "top": {"HSE06": 0.14, "HISS": 0.16, "LC-ωPBE": 0.2, "r²SCAN": -0.05, "r²SCAN+rVV10": -0.12, "RPBE": 0.25}, "end": {"HSE06": 0.1, "HISS": 0.09, "LC-ωPBE": 0.11, "r²SCAN": -0.06, "r²SCAN+rVV10": -0.13, "RPBE": 0.24}}, "reaction_energy_between_the_separated_parts_eV": {"HSE06": 1.05, "HISS": 0.99, "LC-ωPBE": 0.93, "r²SCAN": 1.17, "r²SCAN+rVV10": 1.14, "RPBE": 1.26}, "agreement_of_the_functionals": {"spread_of_the_barrier": "0.14 eV, or 13% of HSE06's barrier", "all_give_the_reaction_energy_one_sign": true}, "paths": {"HSE06": {"distance_along_it_angstrom": [0.0, 0.74, 1.42, 2.06, 2.78, 3.41, 3.98], "uncorrected_energy_eV": [0.0, 0.02, 0.01, 0.03, 0.17, 1.04, 1.0], "lengths_angstrom": {"Si7–H259": [3.38, 3.22, 2.9, 2.52, 2.15, 1.52, 1.49], "H259–H260": [0.74, 0.74, 0.74, 0.75, 0.76, 1.5, 2.12]}}, "r²SCAN": {"distance_along_it_angstrom": [0.0, 0.9, 1.77, 2.43, 3.62, 4.37, 4.71], "uncorrected_energy_eV": [0.0, 0.02, 0.02, 0.01, 0.15, 1.03, 1.02], "lengths_angstrom": {"Si7–H259": [3.4, 3.11, 2.93, 2.98, 2.2, 1.51, 1.49], "H259–H260": [0.74, 0.74, 0.74, 0.74, 0.76, 1.62, 1.99]}}}, "hydrogen's_vibrations_in_r²SCAN": {"moving_atoms_with_all_others_held": ["H259", "H260"], "harmonic_modes_per_cm": {"start": [163, 222, 269, 327, 437, 4378], "top": ["331i", 211, 359, 486, 647, 1969], "end": [178, 256, 295, 559, 626, 2122], "H₂ in the gas": [4437]}, "zero_point_energy_to_add_eV": {"barrier": {"H": -0.132, "D": -0.093}, "top_over_H₂_in_the_gas": {"H": -0.05, "D": -0.03}, "reverse_barrier": {"H": -0.023, "D": -0.016}, "reaction_energy": {"H": -0.109, "D": -0.077}}}, "rates": {"about": "Estimates as (kT/h) exp(−barrier/kT), with any zero-point term above, and with no entropy or tunnelling. They are for atoms that already lie as at that end, so the supply of a reactant isn't in them. A barrier under 0.15 eV has none, nor has a path with no top between its ends, or an end that is held or that lies over a dip. The isotope ratio is from the harmonic partition functions of the modes above. An error of 0.1 eV is a factor of 18 at 125 °C, and of 6 at 400 °C.", "forward at 125 °C": {"log10_per_second": {"HSE06": 1.4, "HISS": 1.7, "LC-ωPBE": 2.1, "r²SCAN": 1.6, "r²SCAN+rVV10": 1.7, "RPBE": 0.3}, "spread_in_decades": 1.8, "rate_over_that_with_D_for_every_moving_H": 4.6}, "forward at 400 °C": {"log10_per_second": {"HSE06": 6.3, "HISS": 6.5, "LC-ωPBE": 6.7, "r²SCAN": 6.4, "r²SCAN+rVV10": 6.5, "RPBE": 5.7}, "spread_in_decades": 1.0, "rate_over_that_with_D_for_every_moving_H": 2.8}}, "electrons_in_HSE06": {"gap of Si, eV": 1.13, "start": {"iao_charges": {"H259": 0.01, "H260": -0.01, "Si7": -0.12}, "hirshfeld_spins": {"Si7": 0.58}, "localised orbitals over the valence edge of Si": [{"eV": -0.31, "spin": "up", "filling": 1.0, "largest_shares": {"Si7": 0.3, "Si27": 0.05}}, {"eV": 1.3, "spin": "down", "filling": 0.0, "largest_shares": {"Si7": 0.33}}]}, "top": {"iao_charges": {"H259": -0.06, "H260": -0.01, "Si7": -0.01}, "hirshfeld_spins": {"H260": 0.65, "Si7": 0.11}}, "end": {"iao_charges": {"H259": -0.06, "H260": 0.01, "Si7": -0.01}, "hirshfeld_spins": {"H260": 0.76}}}, "ends_in_HSE06": {"start": [{"atom": "H259", "bonds_angstrom": {"H260": 0.745}}, {"atom": "H260", "bonds_angstrom": {"H259": 0.745}}, {"atom": "Si7", "bonds_angstrom": {"Si17": 2.33, "Si16": 2.344, "Si8": 2.39}, "bond_angles_degrees": [110.3, 110.9, 112.5]}], "end": [{"atom": "H259", "bonds_angstrom": {"Si7": 1.486}}, {"atom": "H260", "bonds_angstrom": {}}, {"atom": "Si7", "bonds_angstrom": {"H259": 1.486, "Si17": 2.351, "Si16": 2.363, "Si8": 2.403}, "bond_angles_degrees": [108.4, 108.4, 109.6, 109.8, 110.3, 110.4]}]}, "near_atoms_in_HSE06_angstrom": {"start": {"H260": [0.19, 0.06, -0.05], "H259": [-0.41, 0.49, -0.15], "O240": [-1.85, -0.62, -1.94], "Si7": [1.86, -0.86, 1.97], "O205": [2.25, 1.65, -0.79], "O257": [-1.56, 2.13, 1.48], "O204": [-2.08, -2.18, 0.24], "Si143": [-1.78, -2.11, -1.35], "O191": [2.4, -0.82, -1.71], "O215": [-0.27, -2.58, -1.71], "Si4": [-0.07, 2.65, 1.94], "Si17": [0.76, 0.81, 3.16], "O217": [0.83, 3.2, 0.67], "O242": [-2.17, 1.95, -1.85], "Si147": [-2.02, 0.69, -2.86], "Si160": [3.23, 0.52, -1.37], "Si8": [4.06, -0.16, 1.36], "O235": [4.29, 0.16, -0.21], "O209": [3.11, -3.11, -0.54], "Si16": [1.85, -2.87, 3.18], "O134": [4.58, 1.1, 2.22], "O135": [5.13, -1.31, 1.73]}, "top, those over 0.1 Å from the start": {"H260": [0.0, 0.0, 0.0], "H259": [0.94, -0.98, 0.64]}, "end, those over 0.1 Å from the start": {"H260": [-0.14, 0.51, -0.03], "H259": [1.01, -1.15, 0.64], "Si7": [1.78, -0.89, 1.88]}}, "other_routes_in_r²SCAN": ["Its top lies 0.07 eV over the given one's."], "run_times": ["r²SCAN relaxation in our DFT code (258 atoms): 66 s on 16 vCPUs (AMD EPYC).", "r²SCAN single point with a search for lower states in our DFT code, 5 runs (257 to 259 atoms): 119 to 195 s each on 16 vCPUs (AMD EPYC).", "sketches of the reaction's routes from a model of springs, 2 runs: 3 to 5 s each on 2 vCPUs (AMD EPYC).", "searches for saddles and their ends with a learned potential, and not DFT, 2 runs (259 atoms): 73 to 74 s each on one shared H100.", "r²SCAN single point in our DFT code, 7 runs (259 atoms): 62 to 199 s each on 16 vCPUs (AMD EPYC, Intel Xeon, Intel Xeon 6975P-C).", "r²SCAN relaxation of a reaction's end in our DFT code, 15 runs (257 to 259 atoms): 107 to 894 s each on 16 vCPUs (AMD EPYC, AMD EPYC 9755, Intel Xeon).", "r²SCAN elastic band in our DFT code, 7 runs (259 atoms): 878 to 3,251 s each on 32 vCPUs (AMD EPYC, AMD EPYC 9755, Intel Xeon).", "HSE06 relaxation in our DFT code (258 atoms): 20 s on one H100.", "HSE06 single point with a search for lower states in our DFT code, 4 runs (258 to 259 atoms): 34 to 37 s each on one H200.", "HSE06 relaxation of a reaction's end in our DFT code, 3 runs (257 to 259 atoms): 21 to 27 s each on one H200.", "HSE06 elastic band in our DFT code (259 atoms): 172 s on one H200.", "HSE06 single point with a search for lower states in our DFT code (257 atoms): 36 s on one H100.", "HISS single point with a search for lower states in our DFT code, 5 runs (257 to 259 atoms): 54 to 64 s each on one H200.", "RPBE single point with a search for lower states in our DFT code, 5 runs (257 to 259 atoms): 65 to 137 s each on 16 vCPUs (AMD EPYC).", "r²SCAN+rVV10 single point with a search for lower states in our DFT code, 5 runs (257 to 259 atoms): 100 to 175 s each on 16 vCPUs (AMD EPYC).", "LC-ωPBE single point with a search for lower states in our DFT code (259 atoms): 92 s on one H100.", "LC-ωPBE single point with a search for lower states in our DFT code, 4 runs (257 to 259 atoms): 83 to 91 s each on one H200.", "r²SCAN displacements of hydrogen in our DFT code, 3 runs (259 atoms): 413 to 556 s each on 16 vCPUs (AMD EPYC).", "search of the reaction's routes with the learned potential PET-MAD (259 atoms): 1,175 s on 16 vCPUs (AMD EPYC)."]}